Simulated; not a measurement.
{"formula": "C", "space_group": "Fd-3m", "property": "point defect", "of": {"defect": "interstitial Mn"}, "method": {"name": "HSE06 supercell at one k-point, with the atoms relaxed from where r²SCAN left them after a search in PBEsol, and corrected for its size, with r²SCAN's changes of energy in a larger supercell of 280 atoms", "program": "VASP 6.6.1, with our DFT code for the band gap and the permittivities, and pydefect 0.10.1 for the correction", "known_error": "Twelve levels of V to Ni in five semiconductors, none an oxide or halide, lay 0.2 eV too near the valence band on average and up to 0.75; those tests had no larger supercell and no relaxation in the hybrid. This method failed a later check on impurities of many sorts, though it would have passed without the cases in Ge. It missed 11 of 52 measured levels, and we allowed at most a fifth. With each missed one put at a band edge, it was off by 17% of the gap on average, and a guess of mid-gap by 24%. That leaves out 54 more, which it hadn't settled or hadn't been run for. Of the 33 in hosts other than Ge it missed 2, and was off by 9%, against that guess's 24%."}, "notes": ["Where Mn has a partly filled d or f shell, its levels are less sure, since its starting structures and spins come from semilocal functionals, and a hybrid too can misplace such a shell.", "Only its likeliest places were calculated, so a lower one may have been missed. Only the nearest neighbours are listed, so longer bonds may be left out.", "The remaining notes are on the crystal's structure and ground state.", "A real form can lie above another if it is made at high pressure or temperature. DFT can also misrank two forms, as r²SCAN puts rutile above anatase, and hcp Co above bcc.", "The gap in r²SCAN is typically 20 to 30% too narrow, by our tests."], "caution": "Some of these results are doubtful; see the notes after them.", "values": {"host_band_gap_eV": 5.3, "stable_charges": [1, 0, -1], "transition_levels": [{"charges": "+1/0", "above_valence_band_eV": 1.87, "below_conduction_band_eV": 3.43}, {"charges": "0/-1", "above_valence_band_eV": 3.43, "below_conduction_band_eV": 1.87}], "capture_of_a_carrier": {"charge_before": 1, "captures": "electron", "zero_phonon_line_eV": 3.43, "relaxation_energy_eV": 0.42, "mean_phonon_energy_meV": 48, "huang_rhys_factor": 8.7, "classical_barrier_to_nonradiative_capture_eV": 5.4, "emission_peak_if_radiative_eV": 3.01, "emission_width_at_300_K_eV": 0.39}}, "structure": {"origin_choice": 2, "cell": {"a": 3.56}, "sites": [["C", "8a", 0.125, 0.125, 0.125]], "relaxed_in": "r²SCAN", "starting_structure": "a measured one from the Crystallography Open Database"}, "ground_state": {"method": "r²SCAN", "program": "our DFT code", "energy_above_hull_meV_per_atom": 113, "magnetic_order": "none"}, "notes_on_the_results": {"notes": ["Charges from +3 to −3 were calculated, in a supercell of 128 atoms whose images lie 10.1 Å apart. There, at one mean-value k-point, away from Γ, VASP relaxed 20 defect structures with PBEsol, and then, with r²SCAN, the best at each charge that the defect held. A relaxation stops, often at its first step in the second functional, once it is predicted to gain under 4 meV more in the first or 8 meV in the second, and that gain is counted. One that runs out of steps may have up to 50 meV left. The size correction (after Kumagai and Oba) uses a static permittivity of 5.8.", "VASP then relaxed the perfect cell and seven of the defect's structures in HSE06, on the same lattice. The perfect cell's atoms hardly moved. The valence-band top is the perfect cell's highest level, moved by r²SCAN's step from its k-point to the true top, and the gap of 5.3 eV is HSE06's by our DFT code.", "With r²SCAN, VASP also relaxed the states that are stable or nearly so in a larger supercell, of 280 atoms whose images lie 12.8 Å apart, and corrected them likewise. That changed their energies by −0.16 eV at +1, −0.23 eV at 0, −0.47 eV at −1 and −0.56 eV at −2. HSE06 wasn't run in that cell, and its energies at those charges are given the same changes. A still larger cell might move a level by up to as much again, either way.", "As the Fermi level rises through the gap, the defect's charge goes from +1 to 0, then −1. (+1/0) lies 1.87 eV above the valence-band top and 3.43 eV below the conduction-band bottom. (0/−1) lies 3.43 eV above the valence-band top and 1.87 eV below the conduction-band bottom.", "Counting from the valence-band top, the study from r²SCAN's energies, in the same gap, has (+1/0) at 1.92 eV; (0/−1) at 3.49 eV; (−1/−2) at 5.14 eV.", "At a charge of +1, it has 10 C at 1.73 to 1.96 Å. At a charge of 0, with one unpaired electron and 65% of the atoms' spin on one Mn, it has 10 C at 1.74 to 2.04 Å. At a charge of −1, with two unpaired electrons and 65% of the atoms' spin on one Mn, it has 10 C at 1.72 to 2.05 Å.", "The defect's own relaxation in HSE06 gained 0.03 eV at +3, 0.08 eV at +2, 0.03 eV at +1, 0.01 eV at 0, 0.02 eV at −1, 0.03 eV at −2 and 0.03 eV at −3.", "At a charge of +1 the defect can capture an electron from the conduction-band bottom, which frees 3.43 eV. The atoms then move, by 2.0 amu^½ Å in mass-weighted distance, and give 0.42 eV to phonons, so the emission peaks at 3.01 eV. By the forces that set off that motion, the phonons' mean energy is 48 meV, and so the Huang–Rhys factor is 8.7. That makes the band 0.33 eV wide at half its height in the cold, and 0.39 eV at 300 K. The two states' parabolas cross 5.4 eV up, which is the classical barrier to capture without light. Any error in HSE06's gap passes into these energies. Stiff modes rule the phonons' mean energy, so the Huang–Rhys factor is a lower bound. This isn't the light of a transition within Mn's own d or f shells, which wasn't calculated. In our one test, HSE06 put the emission of C in GaN 0.6 eV too low.", "HSE06 often makes so wide a gap too narrow, by a few tenths of an eV or, in the widest, by over 2 eV, so levels may lie further from one edge or both than is given, and one just inside the true gap may be missed.", "The functionals r²SCAN, HSE06 and DD-RSH-CAM agree that this defect can turn positive (a donor level) or negative (an acceptor level), but not on its charges: in r²SCAN it is stable at a charge of +1, 0, −1 and −2; in HSE06 and DD-RSH-CAM at +1, 0 and −1. A level counts here however deep it is, and needn't dope the crystal. Of the levels that can be compared, (0/−1) differs most: r²SCAN, HSE06 and DD-RSH-CAM put it 66%, 65% and 62% of the way up their gaps, and differ by 4% of the gap. These results aren't independent: each hybrid starts from r²SCAN's structures and spins and tries no other charge, and r²SCAN takes HSE06's band edges.", "Across a series of dopants between the atoms in this crystal, r²SCAN, HSE06 and DD-RSH-CAM mostly agree on the trend of the levels that all three give as values. Among 16 dopants, 144 pairs of those levels have the same charges and lie at least 5% of the gap apart in some functional, and all three put 138 of these pairs in the same order. That leaves out any level that one of them doesn't settle, on which they may agree less. On whether a dopant can turn positive, negative, both or neither anywhere in the gap, they agree for 16 of the 16 whose stable charges all three give.", "The remaining notes are on the crystal's structure and ground state.", "Another structure of this formula, a measured one (COD 1200018) in space group R-3m, whose strongest bonds, judged by their lengths, form layers, lies 113 meV per atom below the crystal."]}, "run_times": {"this_property": ["Our DFT code, r²SCAN single point (2 atoms, 9×9×9 k-mesh): 3 s on 4 vCPUs (AMD EPYC).", "Our DFT code, HSE06 single point with band energies (2 atoms, 432 k-points, bands at 2 k-points): 3 s on 16 vCPUs (Intel Xeon).", "Our DFT code, r²SCAN single point with band energies (2 atoms, 12×12×12 k-mesh, bands at 4 k-points): 2 s on 4 vCPUs (AMD EPYC).", "Our DFT code, r²SCAN DFPT Γ-point phonons, permittivity and Born charges with their ground state (2 atoms, 9×9×9 k-mesh, further k-points of its own for the field's response): 4 s on 4 vCPUs (AMD EPYC).", "pydefect, finite-size charge corrections, 37 runs: 2 to 3 s each on 4 vCPUs, summing to 88 s.", "Its runs, timed or not, include those on the perfect crystal, and the semilocal search for the defect's structures."]}}